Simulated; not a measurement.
{"formula": "Ba2Ca(BO3)2", "space_group": "C2/m", "property": "dielectric response", "method": {"name": "r²SCAN perturbation theory, at 0 K", "program": "dft", "known_error": "In our tests against measurements, in r²SCAN, electronic permittivities of main-group and closed-shell compounds were typically 4% too high (65 crystals), and static ones under 20 were 4% off (85, mostly measured at room temperature)."}, "notes": ["The indices and the reflectance, at normal incidence, hold well below the gap and above the vibrations, and the polarisability is by Clausius and Mossotti's relation. A single permittivity is a mean over directions, and the single index and the reflectance follow from the mean electronic permittivity. The principal indices are listed lowest first, and the birefringence is their spread.", "Tensors have x along a and y in the plane of a and b, and a Born tensor is that of the atom at its site's listed position, with a row for each direction of the field. An element's sites are numbered in the structure's order.", "The listed frequencies are harmonic, at Γ and transverse, with each degenerate set given once. Stability away from Γ wasn't calculated.", "The remaining notes are on the crystal's structure and ground state.", "The gap in r²SCAN is typically 20 to 30% too narrow, by our tests."], "values": {"static_permittivity": 11.8, "electronic_permittivity": 3.22, "ionic_permittivity": 8.56, "refractive_index": 1.79, "principal_refractive_indices": [1.726, 1.822, 1.834], "birefringence": 0.108, "reflectance_below_the_gap": 0.081, "electronic_polarisability_Å3_per_formula_unit": 15.5, "static_permittivity_tensor": [[10.9, 0, -0.4], [0, 11.5, 0], [-0.4, 0, 12.9]], "electronic_permittivity_tensor": [[3.35, 0, 0.07], [0, 3.32, 0], [0.07, 0, 3.0]], "born_charges_e": [{"site": "Ba", "mean": 2.71, "tensor": [[2.86, 0, 0.02], [0, 2.83, 0], [0, 0, 2.44]]}, {"site": "Ca", "mean": 2.5, "tensor": [[2.68, 0, -0.08], [0, 2.39, 0], [0.02, 0, 2.44]]}, {"site": "B", "mean": 1.98, "tensor": [[2.53, 0, 0.58], [0, 2.73, 0], [0.62, 0, 0.68]]}, {"site": "O1", "mean": -1.94, "tensor": [[-2.55, 0, -0.46], [0, -1.8, 0], [-0.44, 0, -1.47]]}, {"site": "O2", "mean": -2.0, "tensor": [[-2.09, 0.28, -0.05], [0.27, -2.47, 0.08], [-0.09, 0.09, -1.44]]}], "infrared_active_frequencies_cm-1": [113, 148, 169, 208, 216, 226, 264, 303, 321, 571, 595, 735, 917, 1210, 1228], "permittivity_that_each_adds": [2.82, 1.66, 1.21, 0.02, 0.09, 0.36, 0.93, 0.54, 0.48, 0.01, 0.01, 0.06, 0.0, 0.19, 0.19], "other_optical_frequencies_cm-1": [78, 79, 109, 141, 170, 194, 243, 265, 288, 573, 586, 776, 927, 1192, 1222], "highest_polar_longitudinal_frequency_cm-1": 1332}, "structure": {"cell": {"a": 9.674, "b": 5.446, "c": 6.64, "beta": 119.52}, "sites": [["Ba", "4i", 0.2115, 0, 0.6843], ["Ca", "2a", 0, 0, 0], ["B", "4i", 0.4371, 0, 0.2449], ["O", "4i", 0.2771, 0, 0.1763], ["O", "8j", 0.0176, 0.2805, 0.2733]], "relaxed_in": "r²SCAN", "starting_structure": "a measured one from the Crystallography Open Database"}, "ground_state": {"method": "r²SCAN", "program": "dft", "energy_above_hull_meV_per_atom": 0, "magnetic_order": "none"}, "notes_on_the_results": {"notes": ["Of the 8.56 that the ions add to the mean permittivity, 2.82 comes from the vibration at 113 cm⁻¹ (kinetic energy 49% O and 35% Ba), 1.66 from that at 148 cm⁻¹ (43% O, 35% Ba and 15% Ca) and 1.21 from that at 169 cm⁻¹ (41% O, 35% Ba and 15% Ca). The polar vibrations' mean frequency, weighted by what each adds and taken over inverse squares, is 152 cm⁻¹.", "The lowest optical vibration's kinetic energy is 82% Ba and 17% O, and the highest one's 75% B and 25% O.", "The structure's symmetry forbids piezoelectricity."]}, "run_times": {"this_property": ["r²SCAN DFPT Γ-point phonons, permittivity and Born charges with their ground state (11 atoms, 60 k-points, 60-point k-mesh for the density and further k-points of its own for the field's response): 18 s on 16 vCPUs (AMD EPYC)."]}}